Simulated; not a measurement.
{"formula": "K2Tl2P2S6", "space_group": "C2/m", "property": "band gap", "method": {"name": "HSE06, without phonons or spin–orbit coupling, but for the values that name the coupling", "program": "dft", "known_error": "In our tests on 56 compounds of Tl, Pb or Bi, HSE06 without spin–orbit coupling missed the measured gap by 0.5 eV on average, and was usually too wide."}, "notes": ["HSE06's band edges were sought on its k-mesh, at points where the ground state's bands lie at or near their edges, and where its own levels pointed to a narrower gap. So a place that symmetry doesn't fix is usually taken from those bands, and is only rough.", "The change that spin–orbit coupling makes to the gap is from HSE06 made self-consistent with it.", "In our tests on 16 gaps under 4 eV, HSE06 with the coupling was 0.2 eV narrower than measured on average, and it can be 1 eV narrower in an ionic crystal.", "Coordinates of k are in the reciprocal axes of the conventional cell."], "values": {"band_gap_eV": 3.2, "gap_type": "indirect", "valence_top_at": "near k = (0.78, 0, −0.02)", "conduction_bottom_at": "Γ", "least_direct_gap_eV": 3.3, "least_direct_gap_at": "Γ", "band_gap_with_spin_orbit_eV": 3.03, "least_direct_gap_with_spin_orbit_eV": 3.13}, "structure": {"cell": {"a": 11.005, "b": 7.781, "c": 8.027, "beta": 109.02}, "sites": [["K", "4i", 0.1356, 0, 0.4091], ["Tl", "4g", 0, 0.2319, 0], ["P", "4i", 0.4551, 0, 0.351], ["S", "4i", 0.3903, 0, 0.7377], ["S", "8j", 0.1502, 0.2834, 0.7173]], "relaxed_in": "r²SCAN+rVV10", "starting_structure": "a calculated one from the Alexandria database"}, "ground_state": {"method": "r²SCAN+rVV10", "program": "dft", "energy_above_hull_meV_per_atom": 47, "band_gap_eV": 2.66, "band_gap_with_spin_orbit_eV": 2.51, "magnetic_order": "none"}, "run_times": {"this_property": ["HSE06 single point with band energies, 2 runs (12 atoms): 18 s (16 k-points, bands at 1 k-point) and 29 s (30 k-points, bands at 8 k-points) on 16 vCPUs (Intel Xeon).", "HSE06+SOC single point with band energies (12 atoms, 16 k-points, bands at 1 k-point): 73 s on 16 vCPUs (Intel Xeon).", "Together these used 32 vCPU-minutes."]}}